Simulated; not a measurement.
{"material": "amorphous SiO₂/largely crystalline HfO₂ with an oxide layer of 75% Nb and 25% Ca", "family": "dipole layers between amorphous silica and largely crystalline hafnia", "design": {"dopant": "Ca", "codopant": "Nb", "share": 75}, "added_cations_1e14_per_cm2": {"Ca": 1.81, "Nb": 5.44}, "method": "Learned potentials made this structure. NEP89 quenched the two films, and PET-MAD relaxed them, and then, with every mass set to 25 u, melted the middle of the stack at 5000 K, held it at 3200 K for 4.5 ps, cooled it to 1400 K in 9 ps and then to 100 K, and relaxed it. r²SCAN at 500 eV (PAW, Γ point, dipole correction) then relaxed it for up to 12 steps, towards 0.12 eV/Å. Atoms tagged 0 stayed where the potentials put them, and those tagged 2 moved as one body. The undoped stacks' and crystalline oxides' values were calculated beforehand in the DFT code, with the same PAW files. A threshold shift is the vacuum step of a blank, which is the same stack with a layer of HfO₂, less this stack's.", "check_against_measurements": "This method missed its check: for six elements, differences between mean shifts were 0.32 V off, where 0.25 was allowed and predicting no change gives 0.44. That supports a large change's direction, and not its size. The other quantities are unchecked. No measured shift was compared for Ca. No measured shift was compared for Nb.", "limits": "There is no silicon channel, gate metal or fixed charge, and the layer was put at the interface by hand. The potentials have no explicit long-range electrostatics. PET-MAD's energies favour large dipoles more than r²SCAN's do, so it probably exaggerates differences between layers. The slab's free faces can set its gap. The melt's height is fixed by an assumed volume for each oxide, which the added thickness mostly repeats.", "note": "This is one small glass. Its step scatters from glass to glass by 0.6 to 1.2 V, depending on the layer, so only the mean of many is a prediction. A state's shares are as the DFT code divides it among the atoms, and another division would give other shares.", "zero_of_the_shifts": "The blank only adds HfO₂ to HfO₂, which should shift nothing, yet its vacuum step lies 0.26 ± 0.05 V from that of the stack with no layer, for an unknown cause. So the zero of these shifts is unsure by about that much, and those from the blank were mostly more negative than the measured ones.", "threshold_shift_of_all_cells_V": {"mean": -0.289, "standard_error": 0.073, "cells": 126, "mean_from_the_stack_with_no_layer": -0.029}, "r2SCAN": {"vacuum_step_hafnia_less_silica_eV": -0.801, "slab_gap_eV": 3.41, "highest_filled_state_shares": {"Si": 0.0, "O": 0.95, "Hf": 0.03, "Ca": 0.01, "Nb": 0.01}, "lowest_empty_state_shares": {"Si": 0.01, "O": 0.32, "Hf": 0.01, "Ca": 0.0, "Nb": 0.66}, "threshold_shift_V": -1.22, "largest_force_left_eV_per_angstrom": 0.828, "dopants": {"Ca": {"effective_coordination_number": 4.62, "oxygen_bond_angstrom": 2.348, "share_of_its_oxygens_on_Si": 0.2, "share_of_its_oxygens_on_Hf": 0.5}, "Nb": {"effective_coordination_number": 4.4, "oxygen_bond_angstrom": 1.912, "share_of_its_oxygens_on_Si": 0.17, "share_of_its_oxygens_on_Hf": 0.52}}, "Si_O_Si_bridges": 46, "oxygens_on_one_Si": 4, "O_O_bonds": 0}, "structure_from_the_learned_potentials": {"cell_angstrom": [10.5, 10.5, 29.0], "elements": "Si O O Si O O Si O O O O O O O O O O O Si Si O Si O O O O Si Si O O Si O O Si Si O Si O Si Si O O O O Si Si O O O O O O O Si Si O O O Si Si Si O O Si O O O Si O O O Si O Hf Hf O Hf O O O Hf O O Hf O O O O O O Hf Hf Hf O O O O Hf O Hf Hf O O Hf Hf O O Hf O Hf Hf O Hf O Hf O Hf O O O O O Hf O O Hf O O O Hf O O O O O O O O O O O Hf O Hf Ca O O Nb O O O Ca Nb O Nb O Nb O O Nb O O O O Nb O O O O", "tags": "1101100101110010011011110110010001000101000001111001001000110110100010101112221221122122211212112222111212211222211211112211221211212112212211121111111111111111111111111", "positions_angstrom": [[4.382, 9.916, 11.313], [3.214, 6.628, 9.579], [6.627, 9.704, 5.188], [10.032, 0.98, 10.909], [7.8, 6.486, 11.768], [6.718, 4.893, 7.382], [4.509, 2.993, 8.095], [5.9, 2.884, 8.909], [7.6, 8.615, 7.48], [3.256, 0.445, 11.882], [5.229, 5.998, 11.417], [7.308, 9.704, 9.894], [5.556, 5.339, 5.045], [1.045, 4.351, 5.706], [4.191, 9.838, 9.693], [8.348, 3.036, 8.045], [1.243, 9.675, 5.319], [7.273, 4.756, 9.986], [1.81, 6.358, 10.404], [0.204, 8.68, 6.096], [4.188, 8.422, 11.97], [7.386, 10.123, 11.462], [0.685, 1.046, 12.076], [0.986, 7.707, 10.081], [4.457, 6.346, 7.164], [7.804, 2.189, 14.887], [4.03, 6.798, 12.184], [7.862, 9.688, 6.265], [9.864, 2.401, 6.008], [1.065, 4.917, 10.078], [4.021, 10.445, 8.205], [7.293, 3.114, 5.597], [2.915, 6.08, 5.072], [0.967, 3.308, 9.678], [3.371, 5.82, 8.227], [4.822, 3.277, 6.516], [7.117, 3.914, 8.626], [8.531, 0.795, 11.526], [1.555, 5.878, 5.961], [6.69, 6.1, 10.69], [3.652, 4.265, 8.645], [3.831, 10.454, 5.084], [1.917, 5.953, 7.542], [3.85, 1.557, 8.294], [6.113, 4.17, 6.043], [2.186, 1.667, 11.876], [6.547, 7.226, 9.522], [10.04, 7.473, 12.986], [5.831, 0.018, 11.772], [1.891, 1.73, 5.937], [5.171, 9.845, 7.223], [2.185, 2.54, 10.493], [8.015, 0.734, 6.754], [0.844, 2.901, 6.442], [8.393, 7.476, 12.896], [9.223, 9.119, 5.587], [2.683, 10.059, 7.369], [0.941, 3.118, 8.055], [10.486, 8.703, 9.285], [7.595, 8.359, 9.054], [2.395, 0.167, 5.882], [2.478, 6.345, 11.884], [7.83, 8.958, 12.498], [8.362, 2.306, 6.574], [10.402, 10.193, 9.961], [4.749, 7.971, 5.166], [0.517, 7.113, 5.704], [4.431, 6.442, 5.55], [9.092, 7.9, 9.448], [0.293, 8.938, 7.702], [10.154, 2.451, 10.188], [5.069, 9.499, 5.624], [10.5, 9.376, 18.167], [6.504, 2.247, 19.892], [9.124, 0.431, 18.538], [3.672, 9.202, 22.136], [4.79, 7.454, 22.424], [6.155, 0.451, 23.897], [5.186, 5.676, 18.266], [3.671, 5.707, 22.136], [4.788, 0.453, 22.422], [2.953, 9.314, 17.99], [7.78, 2.296, 18.088], [7.453, 9.196, 23.525], [3.672, 2.205, 22.134], [10.332, 7.511, 20.174], [8.923, 5.7, 22.136], [6.199, 2.197, 21.938], [8.598, 0.447, 23.947], [7.514, 7.659, 16.805], [9.084, 7.35, 18.33], [2.205, 9.201, 23.529], [1.247, 5.754, 19.835], [3.348, 3.955, 23.948], [9.944, 7.044, 16.302], [5.037, 3.977, 20.287], [8.597, 3.945, 23.946], [4.787, 3.956, 22.422], [8.602, 7.449, 23.953], [7.45, 2.196, 23.523], [3.896, 0.586, 18.506], [3.271, 4.124, 15.919], [8.1, 9.18, 18.581], [2.202, 2.203, 23.524], [3.863, 7.41, 18.526], [0.906, 3.953, 23.898], [8.924, 9.196, 22.136], [1.203, 9.244, 19.74], [5.977, 3.605, 16.045], [10.042, 7.448, 22.428], [10.038, 3.948, 22.423], [0.953, 9.192, 21.945], [7.453, 5.697, 23.525], [10.319, 0.435, 20.274], [6.605, 9.113, 19.92], [3.354, 7.455, 23.955], [1.242, 2.203, 19.799], [7.644, 3.916, 20.089], [2.655, 5.704, 18.289], [5.062, 0.437, 20.178], [6.201, 9.195, 21.941], [6.16, 7.449, 23.898], [3.805, 4.019, 18.59], [2.362, 3.949, 20.041], [6.156, 3.951, 23.896], [2.202, 5.704, 23.528], [2.358, 0.451, 19.936], [0.949, 2.197, 21.94], [10.386, 5.621, 18.416], [9.146, 3.978, 18.634], [6.2, 5.698, 21.94], [2.367, 7.554, 19.915], [0.95, 5.697, 21.942], [10.354, 3.912, 20.311], [2.936, 1.113, 15.465], [3.348, 0.454, 23.947], [8.922, 2.196, 22.132], [3.796, 7.128, 16.405], [0.911, 7.448, 23.904], [0.907, 0.453, 23.898], [7.615, 0.552, 19.992], [6.496, 5.68, 19.818], [5.073, 7.456, 20.257], [10.038, 0.447, 22.423], [3.367, 9.317, 15.577], [1.193, 5.027, 14.884], [4.118, 6.325, 13.759], [9.332, 3.235, 14.96], [7.63, 7.341, 20.036], [0.46, 2.267, 15.172], [7.893, 0.231, 16.582], [6.906, 5.686, 16.075], [2.301, 2.702, 15.025], [2.719, 2.246, 18.211], [6.64, 9.259, 16.593], [2.525, 2.664, 13.133], [2.881, 6.058, 15.187], [5.27, 0.59, 16.692], [10.331, 2.201, 18.331], [6.576, 2.0, 16.551], [7.88, 5.6, 18.248], [8.127, 6.858, 14.364], [9.034, 4.128, 16.494], [5.473, 8.966, 18.196], [10.293, 6.456, 14.643], [5.602, 8.962, 15.167], [9.417, 4.67, 13.832], [1.678, 7.457, 14.792], [5.25, 2.398, 18.316]]}, "structure_after_r2SCAN": {"cell_angstrom": [10.5, 10.5, 29.0], "elements": "Si O O Si O O Si O O O O O O O O O O O Si Si O Si O O O O Si Si O O Si O O Si Si O Si O Si Si O O O O Si Si O O O O O O O Si Si O O O Si Si Si O O Si O O O Si O O O Si O Hf Hf O Hf O O O Hf O O Hf O O O O O O Hf Hf Hf O O O O Hf O Hf Hf O O Hf Hf O O Hf O Hf Hf O Hf O Hf O Hf O O O O O Hf O O Hf O O O Hf O O O O O O O O O O O Hf O Hf Ca O O Nb O O O Ca Nb O Nb O Nb O O Nb O O O O Nb O O O O", "tags": "1101100101110010011011110110010001000101000001111001001000110110100010101112221221122122211212112222111212211222211211112211221211212112212211121111111111111111111111111", "positions_angstrom": [[4.396, 10.029, 11.304], [3.244, 6.657, 9.56], [6.627, 9.704, 5.188], [10.09, 1.035, 10.903], [7.915, 6.565, 11.574], [6.718, 4.893, 7.382], [4.509, 2.993, 8.095], [5.904, 2.876, 8.898], [7.6, 8.615, 7.48], [3.292, 0.538, 11.983], [5.281, 6.126, 11.452], [7.284, 9.822, 9.778], [5.556, 5.339, 5.045], [1.045, 4.351, 5.706], [4.127, 9.872, 9.706], [8.348, 3.036, 8.045], [1.243, 9.675, 5.319], [7.214, 4.782, 9.966], [1.856, 6.406, 10.418], [0.204, 8.68, 6.096], [4.197, 8.563, 12.004], [7.377, 10.251, 11.341], [0.727, 1.101, 12.087], [1.016, 7.742, 10.072], [4.457, 6.346, 7.164], [7.882, 2.953, 14.26], [4.086, 6.919, 12.238], [7.862, 9.688, 6.265], [9.864, 2.401, 6.008], [1.123, 4.963, 10.07], [4.021, 10.445, 8.205], [7.293, 3.114, 5.597], [2.915, 6.08, 5.072], [1.014, 3.354, 9.682], [3.371, 5.82, 8.227], [4.822, 3.277, 6.516], [7.117, 3.914, 8.626], [8.567, 0.863, 11.46], [1.555, 5.878, 5.961], [6.692, 6.165, 10.637], [3.652, 4.265, 8.645], [3.831, 10.454, 5.084], [1.917, 5.953, 7.542], [3.85, 1.557, 8.294], [6.113, 4.17, 6.043], [2.215, 1.789, 11.953], [6.528, 7.29, 9.475], [10.073, 7.763, 12.767], [5.839, 0.202, 11.638], [1.891, 1.73, 5.937], [5.171, 9.845, 7.223], [2.226, 2.606, 10.535], [8.015, 0.734, 6.754], [0.844, 2.901, 6.442], [8.456, 7.613, 12.657], [9.223, 9.119, 5.587], [2.683, 10.059, 7.369], [0.941, 3.118, 8.055], [10.513, 8.748, 9.299], [7.596, 8.42, 9.052], [2.395, 0.167, 5.882], [2.557, 6.42, 11.883], [7.744, 9.036, 12.337], [8.362, 2.306, 6.574], [10.475, 10.256, 9.947], [4.749, 7.971, 5.166], [0.517, 7.113, 5.704], [4.431, 6.442, 5.55], [9.092, 8.006, 9.491], [0.293, 8.938, 7.702], [10.2, 2.514, 10.204], [5.069, 9.499, 5.624], [10.397, 10.162, 17.594], [6.345, 2.998, 19.247], [9.038, 1.184, 17.911], [3.584, 9.975, 21.509], [4.702, 8.226, 21.798], [6.066, 1.223, 23.27], [5.039, 6.4, 17.689], [3.583, 6.48, 21.509], [4.699, 1.225, 21.795], [2.758, 9.968, 17.55], [7.651, 3.119, 17.454], [7.365, 9.969, 22.898], [3.584, 2.977, 21.507], [10.237, 8.283, 19.568], [8.834, 6.472, 21.51], [6.111, 2.969, 21.312], [8.509, 1.219, 23.32], [7.418, 8.437, 16.173], [8.924, 8.12, 17.756], [2.116, 9.973, 22.902], [1.11, 6.498, 19.225], [3.26, 4.727, 23.322], [9.942, 7.892, 15.87], [4.941, 4.724, 19.663], [8.509, 4.718, 23.319], [4.699, 4.728, 21.795], [8.514, 8.221, 23.326], [7.362, 2.968, 22.896], [3.741, 1.264, 17.774], [3.349, 4.571, 15.68], [7.956, 9.96, 17.96], [2.114, 2.975, 22.897], [3.787, 8.216, 17.945], [0.818, 4.726, 23.271], [8.836, 9.969, 21.509], [1.137, 9.985, 19.119], [5.958, 4.397, 15.444], [9.953, 8.221, 21.801], [9.949, 4.72, 21.796], [0.865, 9.964, 21.318], [7.364, 6.47, 22.898], [10.266, 1.224, 19.656], [6.465, 9.935, 19.291], [3.266, 8.228, 23.328], [1.088, 2.963, 19.169], [7.531, 4.669, 19.476], [2.522, 6.483, 17.385], [4.969, 1.171, 19.524], [6.112, 9.967, 21.314], [6.072, 8.221, 23.272], [3.743, 4.726, 17.905], [2.259, 4.735, 19.304], [6.068, 4.724, 23.27], [2.114, 6.476, 22.901], [2.288, 1.27, 19.25], [0.861, 2.969, 21.314], [10.24, 6.391, 17.846], [9.01, 4.765, 18.012], [6.112, 6.471, 21.313], [2.265, 8.19, 19.312], [0.862, 6.469, 21.316], [10.25, 4.68, 19.689], [2.917, 1.353, 15.578], [3.26, 1.227, 23.32], [8.833, 2.968, 21.506], [3.922, 7.979, 15.898], [0.822, 8.22, 23.277], [0.818, 1.225, 23.271], [7.53, 1.352, 19.359], [6.403, 6.423, 19.212], [4.984, 8.256, 19.633], [9.95, 1.22, 21.796], [3.316, 9.748, 14.666], [1.156, 5.482, 14.958], [4.217, 6.582, 13.815], [9.51, 3.852, 14.479], [7.5, 8.114, 19.412], [0.466, 2.697, 15.026], [8.005, 0.976, 15.954], [6.375, 6.593, 15.494], [2.302, 3.011, 15.159], [2.456, 2.987, 17.434], [6.626, 10.093, 15.98], [2.547, 2.731, 13.236], [2.813, 6.545, 15.236], [5.433, 1.409, 16.008], [10.17, 2.985, 17.728], [6.666, 2.81, 15.814], [7.727, 6.357, 17.607], [8.191, 6.93, 14.095], [9.131, 5.031, 15.823], [5.322, 9.835, 17.552], [10.275, 6.84, 14.497], [5.633, 9.729, 14.533], [9.916, 4.926, 13.105], [1.707, 7.827, 14.441], [5.024, 3.096, 17.709]]}, "run_times": ["melt and quench of 2 cells with the learned potential PET-MAD, 64 runs (169 atoms): 3,051 to 6,367 s each on 4 vCPUs (AMD EPYC).", "r²SCAN relaxation, 128 runs (169 atoms): 98 to 828 s each on 16 vCPUs (AMD EPYC, Intel Xeon).", "HSE06 single point, 3 runs (169 atoms): 492 to 898 s each on 16 vCPUs (AMD EPYC, Intel Xeon)."]}